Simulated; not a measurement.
{"material": "amorphous Al₇₀P₃₀ oxide", "nominal_atomic_percent": {"Al": 25.0, "O": 64.29, "P": 10.71}, "how_its_cells_were_made": "The learned potential PET-MAD-S 1.6 cooled 6 melts of about 101 atoms (starting temperature 3600 to 4400 K) at 80 to 96 K/ps, with its pressure corrected to DFT's, to 45% of their starting temperature, and then to 300 K in a few ps. VASP, in r²SCAN+rVV10 without spin, then relaxed each glass's atoms and volume at 0 K. Springs kept the hot anions from pairing. So fast a quench leaves more disorder than a real glass has, and the composition may really crystallise or unmix.", "cell": "Number 3 of 6. One cell's values scatter about the glass's.", "atoms_in_the_cell": {"Al": 25, "O": 65, "P": 11}, "structure": {"method": "A learned potential's quench, last relaxed in r²SCAN+rVV10 by our DFT code.", "cubic_cell_side_angstrom": 10.521, "positions_angstrom": {"Al": [[3.99, 3.14, 8.16], [5.95, 6.88, 5.85], [8.94, 5.85, 6.18], [3.01, 7.45, 5.83], [5.02, 8.3, 3.26], [5.16, 5.65, 9.99], [5.47, 10.45, 10.5], [7.42, 2.03, 4.04], [9.14, 2.32, 9.56], [6.87, 7.89, 1.1], [8.92, 4.74, 1.21], [1.7, 2.42, 9.5], [2.57, 2.36, 4.67], [10.37, 8.95, 5.24], [5.31, 9.39, 7.77], [3.78, 8.08, 0.48], [8.29, 6.61, 3.55], [6.03, 5.0, 2.25], [2.7, 10.49, 9.31], [0.78, 5.31, 5.1], [1.35, 10.12, 0.99], [0.71, 3.55, 7.06], [8.29, 8.35, 7.41], [2.39, 6.62, 2.84], [2.77, 5.65, 8.75]], "O": [[10.01, 0.1, 5.03], [8.96, 0.64, 9.9], [4.58, 10.01, 3.34], [1.78, 10.15, 7.8], [10.5, 5.13, 6.72], [4.83, 4.95, 3.53], [8.05, 9.99, 6.72], [1.0, 1.75, 3.99], [6.7, 7.71, 2.91], [6.55, 5.26, 8.97], [4.62, 7.58, 4.88], [7.87, 9.41, 0.74], [8.39, 6.53, 7.9], [9.02, 8.92, 8.94], [5.37, 8.84, 0.8], [1.68, 8.97, 5.57], [4.23, 0.66, 1.13], [1.53, 5.58, 10.1], [5.65, 3.06, 7.48], [10.45, 2.12, 6.32], [1.96, 3.28, 0.47], [2.79, 6.51, 7.23], [0.1, 4.6, 1.45], [10.35, 9.4, 1.45], [8.37, 3.0, 0.66], [0.97, 7.35, 2.13], [1.37, 0.81, 10.26], [7.81, 2.88, 8.65], [4.11, 4.48, 9.29], [7.53, 6.6, 5.18], [1.6, 3.79, 5.31], [6.32, 8.02, 7.18], [7.32, 7.33, 9.97], [5.76, 6.18, 1.03], [2.27, 10.36, 2.45], [9.77, 8.34, 3.68], [7.11, 1.69, 2.37], [2.25, 3.78, 7.98], [9.72, 5.75, 4.42], [2.75, 0.83, 5.8], [3.58, 1.8, 3.27], [7.81, 4.32, 6.62], [0.09, 2.86, 8.84], [5.32, 5.23, 5.95], [2.42, 9.1, 0.03], [6.98, 0.42, 4.65], [6.39, 3.37, 4.49], [4.38, 9.92, 9.15], [9.58, 7.85, 6.3], [4.03, 3.24, 5.33], [6.78, 9.97, 9.16], [9.12, 2.29, 4.18], [2.45, 5.15, 1.93], [5.97, 3.59, 1.19], [7.57, 1.91, 6.41], [7.79, 5.11, 2.53], [3.25, 1.7, 8.87], [5.68, 0.3, 6.8], [3.68, 7.62, 2.26], [3.74, 9.11, 6.68], [2.04, 6.51, 4.56], [8.81, 5.33, 10.07], [6.41, 1.48, 10.52], [3.91, 6.88, 9.74], [9.02, 7.16, 1.79]], "P": [[2.49, 10.03, 6.47], [7.04, 0.43, 6.16], [5.12, 4.17, 4.85], [8.2, 9.85, 9.83], [10.3, 1.59, 4.88], [7.16, 3.17, 7.33], [7.79, 6.09, 9.25], [6.91, 2.41, 1.06], [10.18, 8.1, 2.21], [1.5, 4.67, 0.82], [3.68, 0.46, 2.55]]}}, "density": {"method": "The volume that VASP's r²SCAN+rVV10 gave after the learned potential's quench.", "known_error": "It was 4% from the measured density (root mean square) in 45 oxide glasses and dense films.", "g_per_cm3": 2.93}, "thermal_conductivity": {"method": "Calculated by the harmonic theory of Allen and Feldman, in r²SCAN+rVV10 without spin, by our plane-wave PAW DFT code. That relaxed the cell's atoms again at its volume, to 0.003 eV/Å, and found its force constants by perturbation theory, at 500 eV and Γ. They were interpolated to 4×4×4 wavevectors, with the long-ranged forces of the Born charges. A mode's diffusivity sums its couplings to the others by the heat flux, and we gave that sum's delta function a Gaussian's standard deviation of 1.5 meV, which is four spacings of the lower half of the modes. The modes have Bose–Einstein statistics, and the structure is frozen at every temperature. Anharmonicity, the long free paths of sound waves, any electrons' heat and a film's interfaces are left out.", "known_error": "It usually reads low, and it failed its check on films. For about 55 bulk oxide glasses at room temperature, it gave a median 0.8 of the measured value, and 0.65 to 1.1 for eight in ten. About a quarter of those were measured as diffusivities, which we multiplied by our own heat capacities. For 19 oxide and nitride films the median was 0.8 too, but that range was 0.5 to 1.6, and it predicted the changes between one laboratory's films no better than assuming none. In–Zn and In–Ga–Zn oxides read 0.45 to 0.75, and no oxide of Hf or Zr could be checked. Other temperatures are nearly unchecked, and the cold values can be much lower still, as Si₃N₄'s was at 100 K.", "at_300_k_w_per_m_k": 1.08, "along_x_y_and_z_at_300_k_w_per_m_k": [1.08, 1.1, 1.06], "by_temperature_w_per_m_k": {"100 K": 0.463, "150 K": 0.689, "200 K": 0.86, "250 K": 0.986, "300 K": 1.08, "400 K": 1.2, "500 K": 1.28, "600 K": 1.33}}, "dielectric_response": {"method": "Perturbation theory in r²SCAN+rVV10 by our DFT code, on a shifted 2×2×2 mesh, with the ions' part from the harmonic modes at Γ. One soft mode can dominate that part in a cell.", "known_error": "These weren't themselves checked against measurements. In 356 oxide cells both constants were a median 2% above those of a method in VASP, whose static constant erred by about 25% against measured oxides. That one was 1.6 to 1.8 times too high for five of nine films with much La or Zr, and only 0.4 to 0.6 of the four highest measured constants, those of Nb₂O₅, SrTa₂O₆, LaLuO₃ and a bismuth borate.", "electronic_dielectric_constant": 2.57, "static_dielectric_constant": 6.77, "mean_born_charges_e": {"Al": 2.84, "O": -1.69, "P": 3.51}}, "run_times": ["r²SCAN+rVV10 relaxation, perturbation theory with a field and Allen–Feldman sums in our DFT code (101 atoms): 351 s on 16 vCPUs (AMD EPYC)."]}